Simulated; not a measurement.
{"fragment": "CO2", "formula": "CO2", "covered_by": "C*, 6 in the cell, or 5.3 a nm²", "face": "Mo(110)", "about": "Part of a network of reactions for the thermal atomic layer deposition of Mo on itself. The slab was cut from the crystal at rev-vdW-DF2's lattice (a = 3.149 Å), and is 6.7 Å thick, with its lowest 50% of atoms held. In rev-vdW-DF2's tests of this slab with Cl, CO and an adatom, a finer k-mesh than the energies' moved an energy of adsorption by up to 0.03 eV (1.5%), a wider cell (where the site was the same) by 0.02 eV (0.8%), and more held layers by 0.02 eV (0.9%), where the percentages are of those energies' mean size. ", "method": "Plane-wave PAW DFT in our DFT code. rev-vdW-DF2 made the structures and vibrations, from starts that learned potentials proposed, and r²SCAN+rVV10, optB88-vdW and RPBE are single points on those structures. optB88-vdW is close kin to rev-vdW-DF2, so their agreement shows little. RPBE has no dispersion, so it binds large fragments too weakly, to the slab and to each other. A star marks what is adsorbed. Energies are electronic, with no zero-point energy unless they say so. PET-MAD ran with D3 dispersion. The slab is Mo64, with its lowest 32 atoms held, in a cell of 1.12 nm² by 22.5 Å, with a dipole correction. Its k-mesh is 2×2 shifted for structures and 3×3 for energies, which are extrapolated from a Gaussian smearing of 0.2 eV. Each energy had a search for lower electronic states. rev-vdW-DF2's also tested for a magnet, and the other methods have spin only where it found one. In a bond or a structure the slab's atoms are marked (s) and the layer's (l), and z is from the slab's highest atom under the layer alone. Atoms count as bonded within 1.22 times the sum of their covalent radii plus 0.1 Å, and hollows of different stacking aren't told apart. Wavenumbers are with the slab held still, so by the reduced mass the stretch of a bond to one of its atoms is too low, by up to about half where that atom is much the lighter. The layer is held still too, so the stretch of a heavy atom's bond to one of its light atoms can be several times too low. The layer's copies are spectators, and whatever the equation names is added to them. Every structure has that same count, which stay whole on the slab but are arranged anew, and its energy is taken against the layer alone, as its own search arranged it, which needn't be the lowest way. What is added can squeeze the spectators into the rest of a small cell, which can cost more than on a wide face at this coverage. Only a metal atom that is added, bare or in a complex, may bond to spectators, and not if one of its ligands is their like. Any other bond to one counts as another species, and so as another step. Whether such a layer would form, or last at a process's temperature, isn't tested here.", "the_layer_alone_in_rev-vdW-DF2": {"copies_by_their_bonds": {"C to 5 Mo": 3, "C to 4 Mo": 2, "C to 3 Mo": 1}}, "known_errors": ["Against 9 binding energies of H, O and small molecules on Ru, Rh and Ir, derived from measurements, the mean absolute error was 0.33 eV (29% of the mean size) in rev-vdW-DF2, 0.49 (43%) in r²SCAN+rVV10, 0.33 (29%) in optB88-vdW and 0.29 (25%) in RPBE. In rev-vdW-DF2, all of them were too strong. RPBE's error is mostly that of NH₃ and two alkanes, which it binds too weakly or not at all. In rev-vdW-DF2, 7 differences between them of over 0.2 eV (0.61 on average) were 25% off, and 100% had the right sign. So rev-vdW-DF2 missed our pass mark (0.2 eV and 25%, with differences under 50% off and 85% right in sign). Trends between faces are barely tested. No measured case had a halogen, a precursor or a large ligand, or was on Mo or a compound.", "That check is of clean faces. Among spectators only two values were checked, water's binding among O on Ru and CO's barrier to burning among O on Rh (with 0.44 of a layer, against the measured 0.5), and the mean absolute error was 0.18 eV (20% of the mean size) in rev-vdW-DF2, 0.33 (37%) in r²SCAN+rVV10, 0.18 (21%) in optB88-vdW and 0.27 (30%) in RPBE. These are too few for a pass.", "A lower arrangement may exist. A fragment that is no step's reactant has seldom had such a start.", "Of 161 random states and tops on covered faces, a search twice as long from another seed found one lower by over 0.1 eV for 29 (18%), by 1.12 eV at most, and only a higher one for 25. It found one for 1 of the 2 that had none.", "In 14 random cases with no spin in the narrower cells, VASP's r²SCAN+rVV10 gave the saddles' heights over their two ends within 0.008 eV of this program's on average (1.0% of their mean size), and 0.04 eV at worst."], "search": "The learned potential PET-MAD relaxed 56 starts, and then 32 changes to the lowest. Some were set aside, as it broke up (10 starts); one of the slab's atoms left its site (1 start). Another learned potential relaxed the lowest again. DFT relaxed 3 of the proposed structures.", "reaction": "CO2(g) → CO2*", "its_energy_eV": {"covered": {"rev-vdW-DF2": -2.18, "r²SCAN+rVV10": -2.37, "optB88-vdW": -2.27, "RPBE": -1.43, "range": "0.94 eV, 46% of their mean size (0.19 eV without RPBE)", "signs": "agree"}, "clean": {"rev-vdW-DF2": -1.55, "r²SCAN+rVV10": -1.77, "optB88-vdW": -1.54, "RPBE": -0.58}}, "rise_from_the_clean_face_eV": {"rev-vdW-DF2": -0.62, "r²SCAN+rVV10": -0.6, "optB88-vdW": -0.72, "RPBE": -0.85, "range": "0.25 eV, 36% of their mean size (0.12 eV without RPBE)", "signs": "agree"}, "in_rev-vdW-DF2": {"bonded": "O to 1 Mo; C to 3 Mo; O to 2 Mo", "bonded_on_the_clean_face": "O to 2 Mo (×2); C to 2 Mo", "bonds_to_the_slab_Å": {"O1–Mo(s)": [2.02], "C2–Mo(s)": [2.16, 2.27, 2.43], "O3–Mo(s)": [2.13, 2.21]}, "own_bonds_Å": {"O1–C2": 1.32, "C2–O3": 1.36}, "bader_charge_e": -1.35, "bader_charges_e": {"O1": -1.05, "C2": 0.77, "O3": -1.07}, "work_function_eV": {"the_layer_alone": 5.18, "with_it": 5.32}, "wavenumbers_cm-1": "178 215 266 363 399 491 687 1008 1150", "to_the_nearest_spectators_Å": ["O3–C(l) 3.33", "C2–C(l) 3.51", "O3–C(l) 3.60"], "structure_Å": "O1 0.00 0.00 2.60; C2 -0.13 0.90 1.64; O3 0.82 1.87 1.62; Mo(s) 0.01 -1.29 1.05; Mo(s) -1.38 0.76 -0.12; Mo(s) 1.48 0.75 -0.17; Mo(s) 0.38 3.12 -0.06; C(l) 1.50 4.79 0.16; C(l) -3.12 1.87 0.07; C(l) 4.33 2.34 0.97"}, "notes_on_the_results": {"doubts": ["CO2*, with the layer, moves an atom of the slab by about 1.46 Å, so it doesn't simply lie on the face as that was cut."]}, "run_times": ["a search for a fragment's layers with the learned potential PET-MAD (82 atoms): 2,179 s on 16 vCPUs (AMD EPYC).", "anneals by molecular dynamics, and relaxations with a learned potential, and not DFT (70 atoms): 123 s on one shared H100.", "relaxations with a learned potential, and not DFT, 2 runs (70 to 73 atoms): 1 to 2 s each on one shared H100.", "rev-vdW-DF2 relaxation of a slab in our DFT code, 8 runs (70 to 73 atoms): 46 to 109 s each on 16 vCPUs (AMD EPYC, Intel Xeon).", "rev-vdW-DF2 single point on a slab in our DFT code, with a search for lower electronic states, 3 runs (70 to 73 atoms): 41 to 1,019 s each on 16 vCPUs (AMD EPYC, Intel Xeon).", "a search for a fragment's poses with the learned potential PET-MAD (67 atoms): 138 s on 16 vCPUs (AMD EPYC).", "a search for a fragment's poses among spectators with the learned potential PET-MAD (73 atoms): 187 s on 16 vCPUs (AMD EPYC).", "r²SCAN+rVV10 single point on a slab in our DFT code, with a search for lower electronic states, 2 runs (70 to 73 atoms): 121 s each on 16 vCPUs (AMD EPYC).", "optB88-vdW single point on a slab in our DFT code, with a search for lower electronic states, 2 runs (70 to 73 atoms): 43 to 153 s each on 16 vCPUs (AMD EPYC).", "RPBE single point on a slab in our DFT code, with a search for lower electronic states, 2 runs (70 to 73 atoms): 31 to 75 s each on 16 vCPUs (AMD EPYC, Intel Xeon).", "rev-vdW-DF2 force constants of an adsorbate by finite differences in our DFT code (73 atoms): 722 s on 16 vCPUs (Intel Xeon)."]}